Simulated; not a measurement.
{"formula": "Ba2AgAl", "space_group": "R3m", "property": "electric field gradients and quadrupole couplings", "method": {"name": "r²SCAN+rVV10", "program": "dft", "known_error": "These runs use the DFT code's usual PAW data, as the ground state did."}, "notes": ["The gradients are for atoms at rest. Vzz is the tensor's principal value of largest size. A coupling is the size of eQVzz/h, for the isotope's tabulated quadrupole moment Q (Stone, IAEA, INDC(NDS)-0833, 2021). A site's number counts its element's sites in the structure's order.", "The gradients are those of the magnetic state, whose order, uneven filling of the orbitals or slight distortion can give a site a gradient or an asymmetry that the structure's symmetry forbids. Where it makes a site's atoms differ, the largest is given. An NQR line leaves out the hyperfine field of that order, which would split it.", "The remaining notes are on the crystal's structure and ground state.", "r²SCAN+rVV10 can give a metal moments that are too large, or that the real one lacks, and can choose the wrong order."], "caution": "Some of these results are doubtful; see the notes after them.", "values": {"sites": {"Ba1": {"Vzz_1e21_V_per_m2": 1.82, "asymmetry": 0.0, "isotope": "137Ba", "quadrupole_coupling_size_MHz": 10.4, "highest_NQR_line_MHz": 5.18}, "Ba2": {"Vzz_1e21_V_per_m2": 2.28, "asymmetry": 0.0, "isotope": "137Ba", "quadrupole_coupling_size_MHz": 13.0, "highest_NQR_line_MHz": 6.49}, "Ag": {"Vzz_1e21_V_per_m2": 16.3, "asymmetry": 0.0}, "Al": {"Vzz_1e21_V_per_m2": 2.07, "asymmetry": 0.0, "Vzz_axis": "along c", "isotope": "27Al", "quadrupole_coupling_size_MHz": 7.35, "highest_NQR_line_MHz": 2.21}}}, "structure": {"cell": {"a": 4.755, "c": 24.969}, "sites": [["Ba", "3a", 0, 0, 0], ["Ba", "3a", 0, 0, 0.1714], ["Ag", "3a", 0, 0, 0.4188], ["Al", "3a", 0, 0, 0.7524]], "relaxed_in": "r²SCAN+rVV10", "starting_structure": "a calculated one from the Alexandria database"}, "ground_state": {"method": "r²SCAN+rVV10", "program": "dft", "energy_above_hull_meV_per_atom": 66, "magnetic_order": "ferromagnetic", "kind_of_order_is_decided_in_this_method": false}, "notes_on_the_results": {"notes": ["At Ba1, Ba2 and Ag, a coarser mesh of k-points may change the gradient by up to a quarter, or by 0.04 × 10²¹ V/m² where it is small.", "The remaining notes are on the crystal's structure and ground state.", "The magnetic order is undecided, since no order with opposed spins was tried."]}, "run_times": {"this_property": ["r²SCAN+rVV10 single point with electric field gradients (4 atoms, 6,912 k-points, spin-polarised): 2.5 min on 16 vCPUs (Intel Xeon).", "r²SCAN+rVV10 single point with electric field gradients on a coarser k-mesh as a check (4 atoms, 2,916 k-points, spin-polarised): 7.6 min on 4 vCPUs (Intel Xeon).", "Together these used 71 vCPU-minutes."]}}